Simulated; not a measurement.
{"formula": "VCrB3", "space_group": "Cmcm", "property": "plasma frequency and Fermi velocity", "method": {"name": "r²SCAN", "program": "The DFT code and BoltzTraP2 26.3.1", "known_error": "In our tests on 28 metals, its plasma frequencies missed the measured ones by 13% in the median and were mostly too high, most of all in the magnets Fe and FeSn, at 1.7 and 2.6 times the measured."}, "notes": ["BoltzTraP2 interpolated the bands from 2507 irreducible k-points. The sums over the Fermi surface are at 300 K, without spin–orbit coupling. The plasma frequency is Drude's, unscreened. All electrons are taken to have one mean free path λ, which isn't calculated. Correlations that make electrons heavier are left out.", "These are the figures of the magnetic order that is given, and can change much with that order.", "The remaining notes are on the crystal's structure and ground state.", "r²SCAN puts the magnetic metals Cr, Fe and Co too low in energy beside many of their compounds, so one that has been made can seem unstable, most of all where that element is among its competing phases.", "r²SCAN can give a metal moments that are too large, or that the real one lacks, and can choose the wrong order."], "structure": {"cell": {"a": 3.053, "b": 18.215, "c": 2.952}, "sites": [["V", "4c", 0, 0.2045, 0.25], ["Cr", "4c", 0, 0.9283, 0.25], ["B", "4c", 0, 0.3311, 0.25], ["B", "4c", 0, 0.5235, 0.25], ["B", "4c", 0, 0.617, 0.25]], "relaxed_in": "r²SCAN", "starting_structure": "a calculated one from the Alexandria database"}, "values": {"plasma_frequency_eV": 2.52, "rms_fermi_velocity_1e5_m_per_s": 2.51, "resistivity_times_mean_free_path_1e-16_ohm_m2": 21.5, "lowest_plasma_frequency_eV": 2.2, "highest_plasma_frequency_eV": 2.67, "resistivity_times_mean_free_path_along_best_axis_1e-16_ohm_m2": 19.1, "resistivity_times_mean_free_path_along_worst_axis_1e-16_ohm_m2": 27.6}, "ground_state": {"method": "r²SCAN", "program": "dft", "energy_above_hull_meV_per_atom": 61, "magnetic_order": "antiferromagnetic"}, "notes_on_the_results": {"notes": ["The plasma frequency is 2.67 eV along c, 2.66 along a and 2.20 along b, with a root mean square of 2.52. On their own k-mesh, these sums have 0.32 states per eV and atom at the Fermi level.", "The resistivity times λ is 19.1 × 10⁻¹⁶ Ω m² along c, 19.7 along a and 27.6 along b, with a harmonic mean of 21.5.", "The remaining notes are on the crystal's structure and ground state.", "The crystal lies 61 meV per atom above another structure of this formula, one from Alexandria in space group Cmcm too but with its atoms arranged differently."]}, "run_times": {"this_property": ["r²SCAN single point with band energies, 11 runs (20 atoms, 960 k-points, spin-polarised): from 36 s (bands at 128 k-points) to 62 s (bands at 320 k-points) on 16 vCPUs, summing to 8.9 min.", "BoltzTraP2, band interpolation and Boltzmann transport, 4 runs (20 atoms, 18 bands): from 6 s (128 irreducible k-points) to 46 s (2,507 irreducible k-points) on 4 vCPUs (AMD EPYC), summing to 67 s.", "Together these used 2.4 vCPU-hours."]}}